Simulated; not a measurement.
{"formula": "Na4UPu3S8", "space_group": "R-3m", "property": "orbital make-up of the electronic states", "method": {"name": "r²SCAN, with Löwdin's projections of the states", "program": "our DFT code", "known_error": "In our tests on 61 crystals, our DFT code and VASP agreed within 0.05 eV on a centre and 1 point on a share nine times in ten, but another choice of orbitals often changes a share by 10 to 60% of itself, and typically moves a centre by 0.1 eV, or by 0.3 for an early metal's d and 0.7 for a metal's p."}, "notes": ["Our DFT code projects the states on free atoms' orbitals, made orthogonal by Löwdin's method, and our own script averages over energy, so counts and shares are approximate.", "A shell's centre is the mean energy of the middle 80% of its filled states, over all its element's atoms, and its marks are the means around their 10% and 90% points. Its count includes its share of the bonds, so a formally empty shell has one too.", "In reality the 5f states of U and Pu are much changed by spin–orbit coupling and by correlation, which are left out, so their figures are only a rough guide.", "The shares of the highest filled and the lowest empty state are means over any states that are degenerate with them. Those within 0.3 eV can differ, since a flatter band nearby can outweigh that state.", "The rest of the states lies in shells that aren't named, such as most elements' outer s, or in no orbital, as between the atoms. Most metals' empty p shells aren't projected on, so their neighbours' counts and shares take in part of that weight.", "The d shells of U and Pu are wide enough to take in part of the neighbours' states, so their weight in the filled states can be too high.", "The remaining notes are on the crystal's structure and ground state.", "A partly filled 5f shell has several states in r²SCAN, and a calculation can end in one that is up to 0.1 eV per atom above the lowest, with another gap and another ranking of the magnetic orders.", "The ground state's moments on uranium and plutonium are the spins alone, without the orbital moments that spin–orbit coupling brings. The real moments on uranium and plutonium, and their order, may be quite different, or they may vanish.", "r²SCAN puts the filled 5f levels of uranium and plutonium too high and the empty ones too low, so the real gap may be much wider than r²SCAN's.", "r²SCAN can choose the wrong magnetic order, or give one to a crystal that really has none."], "caution": "The crystal's structure or ground state is in some doubt; see the notes after the results.", "values": {"filled_shells": {"U 6d": {"electrons_per_atom": 2.1, "centre_eV": null, "lower_mark_eV": null, "upper_mark_eV": -2.9}, "U 5f": {"electrons_per_atom": 3.1, "centre_eV": -0.51, "lower_mark_eV": -3.0, "upper_mark_eV": -0.1}, "Pu 6d": {"electrons_per_atom": 2.0, "centre_eV": null, "lower_mark_eV": null, "upper_mark_eV": -2.8}, "Pu 5f": {"electrons_per_atom": 5.4, "centre_eV": -1.04, "lower_mark_eV": -2.5, "upper_mark_eV": -0.5}, "S 3p": {"electrons_per_atom": 4.7, "centre_eV": -3.5, "lower_mark_eV": -4.6, "upper_mark_eV": -2.7}}, "shares_within_0.3_eV_of_the_valence_band_top_percent": {"U 5f": 76, "Pu 5f": 16, "S 3p": 4, "Pu 6d": 4, "the rest": 1}, "shares_within_0.3_eV_of_the_conduction_band_bottom_percent": {"Pu 5f": 82, "Pu 6d": 5, "S 3p": 5, "U 5f": 4, "U 6d": 2, "the rest": 2}, "shares_of_the_highest_filled_state_percent": {"U 5f": 58, "Pu 5f": 34, "S 3p": 7, "the rest": 1}, "shares_of_the_lowest_empty_state_percent": {"Pu 5f": 86, "U 6d": 6, "Pu 6d": 5, "S 3p": 1, "the rest": 1}, "other_spins_edge_below_the_valence_band_top_eV": 2.4, "other_spins_edge_above_the_conduction_band_bottom_eV": 0.95, "top_and_bottom_have_opposite_spins": false}, "structure": {"cell": {"a": 8.184, "c": 19.778}, "sites": [["Na", "3a", 0, 0, 0], ["Na", "9e", 0.5, 0, 0], ["U", "3b", 0, 0, 0.5], ["Pu", "9d", 0.5, 0, 0.5], ["S", "6c", 0, 0, 0.2436], ["S", "18h", 0.1654, 0.8346, 0.5771]], "relaxed_in": "r²SCAN", "starting_structure": "a calculated one from the Alexandria database"}, "ground_state": {"method": "r²SCAN", "program": "our DFT code", "energy_above_hull_meV_per_atom": null, "magnetic_order": "ferromagnetic", "kind_of_order_is_decided_in_this_method": false}, "notes_on_the_results": {"notes": ["Part of U 6d lies far down, among the s bands, which pull its lower mark down to −13.2 eV, and can pull its centre too, which comes out at −5.23 eV, so neither is given as a value.", "Part of Pu 6d lies far down, among the s bands, which pull its lower mark down to −13.2 eV, and can pull its centre too, which comes out at −5.46 eV, so neither is given as a value.", "Energies are from the valence-band top, and states are counted down to −12 eV, or −17 for U 6d, Pu 6d and S 3p. A shell may have gaps between its marks, so its centre is a mean and needn't be a level. Weight in a distant band can pull a mark far out, and the centre too.", "The remaining notes are on the crystal's structure and ground state.", "The magnetic order is undecided, since the lowest states are too close to rank with confidence.", "The magnetic order is in doubt, since the runs that ranked the orders may have filled the orbitals differently.", "An order of the f orbitals shifts atoms by up to 0.01 Å, which is averaged out in the structure that is given.", "The f electrons can settle in several states here, and a plain start needn't reach the lowest. So after a first relaxation and search of the magnetic orders, our DFT code searched for it, on coarse settings and with no symmetry imposed. The r²SCAN structure and order were then found again, starting from that search's orbitals, which may have less symmetry than the structure that is given. A lower state may still exist, as in a larger cell. The crystal isn't compared with competing phases, since their orbitals weren't searched in that way. The ground state wasn't run with spin–orbit coupling, since such a run can't be started from chosen orbitals here."]}, "run_times": {"this_property": ["Our DFT code, r²SCAN single point with density of states (16 atoms, 5×5×5 k-mesh, 9×9×9 k-mesh for the density of states, spin-polarised): 19 min on 16 vCPUs (Intel Xeon)."]}}